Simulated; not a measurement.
{"formula": "La6PdAu2", "space_group": "P2_1/c", "property": "Mössbauer parameters", "of": {"nucleus": "197Au"}, "method": {"name": "r²SCAN", "program": "dft", "known_error": "Those of linear gold(I) were 11 to 38% too small, and those of square-planar gold(III) up to 1.9 mm/s off, most of all where the measured one is near zero. These runs use the DFT code's usual PAW data, as the ground state did."}, "notes": ["The hyperfine field rests on the calculated magnetic order, leaves out its orbital and dipolar parts, which can be as large, and isn't given as a value. It has hardly been tested at this nucleus, and may be several times off.", "Spin–orbit coupling is left out, which can move the gradients at and beside Au. In our tests it moved some heavy elements' by next to nothing, and Bi's in Bi₂Se₃ by over half.", "The gradients are those of the magnetic state, whose order, uneven filling of the orbitals or slight distortion can give a site a gradient or an asymmetry that the structure's symmetry forbids.", "Where the asymmetry is near 1, the signs and Vzz's axis say little.", "The line was fitted to shifts from −1.47 to +2.45 mm/s, so one outside that range may be further off."], "caution": "The crystal's structure or ground state is in some doubt; see the notes after the results.", "structure": {"cell": {"a": 7.046, "b": 7.674, "c": 12.508, "beta": 120.19}, "sites": [["La", "4e", 0.1069, 0.0359, 0.2604], ["La", "4e", 0.2404, 0.6677, 0.0659], ["La", "4e", 0.3956, 0.194, 0.0684], ["Pd", "2a", 0, 0, 0], ["Au", "4e", 0.3308, 0.1129, 0.7717]], "relaxed_in": "r²SCAN", "starting_structure": "a calculated one from the Alexandria database"}, "values": {"sites": {"Au": {"isomer_shift_mm_per_s": null, "quadrupole_splitting_mm_per_s": 2.42, "Vzz_1e21_V_per_m2": 20.2, "asymmetry": 0.9, "Vzz_axis": "at 34° to its shortest bond (to La)", "contact_hyperfine_field_T": null}}}, "ground_state": {"method": "r²SCAN", "program": "dft", "energy_above_hull_meV_per_atom": 70, "magnetic_order": "ferromagnetic", "kind_of_order_is_decided_in_this_method": false}, "notes_on_the_results": {"notes": ["The parameters are for atoms at rest. Velocities are for the γ ray of 77.3 keV. The splitting has the sign of eQVzz, for the ground level's tabulated quadrupole moment Q of +547 mb (Stone, IAEA, INDC(NDS)-0833, 2021).", "At Au the isomer shift comes out as +7.64 mm/s.", "At Au the calculation gives a contact hyperfine field of +11.5 T, counted as positive along the crystal's net spin moment.", "By Löwdin's projections in the DFT code, Au's d orbitals hold 9.53 electrons, and dxy + dx²−y² − (dxz + dyz)/2 − dz² is +0.01, with z along the axis of Vzz. These counts move charge from anions to cations, so they compare only between sites with like neighbours, and to about 0.03 electron. A positive imbalance makes Vzz more positive, but uneven p orbitals, which aren't counted, often outweigh it.", "The isomer shift is against a source in Pt, from the density at the nucleus by a straight line that is fitted to the measured shifts of 12 sites. It misses those by nearly a fifth of their range, so the shift isn't given as a value.", "The remaining notes are on the crystal's structure and ground state.", "The magnetic order is undecided, since a rougher run with opposed spins, which are slight within the atomic spheres, ended near or below parallel spins and wasn't followed up. DFT often gives a metal weak moments that the real one lacks, so this one's may not be real."]}, "run_times": {"this_property": ["r²SCAN single point with electric field gradients (18 atoms, 336 k-points, spin-polarised): 8.7 min on 16 vCPUs (Intel Xeon).", "r²SCAN single point with electric field gradients on a coarser k-mesh as a check (18 atoms, 168 k-points, spin-polarised): 7.4 min on 16 vCPUs (Intel Xeon).", "r²SCAN single point, 2 runs (18 atoms, 168 k-points, spin-polarised): 8.0 to 8.5 min each on 16 vCPUs (Intel Xeon).", "Together these used 8.7 vCPU-hours."]}}